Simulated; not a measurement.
{"formula": "Mg4Ir2InSi", "space_group": "P-6m2", "property": "orbital make-up of the electronic states", "method": {"name": "r²SCAN, with Löwdin's projections of the states", "program": "our DFT code", "known_error": "In our tests on 61 crystals, our DFT code and VASP agreed within 0.05 eV on a centre and 1 point on a share nine times in ten, but another choice of orbitals often changes a share by 10 to 60% of itself, and typically moves a centre by 0.1 eV, or by 0.3 for an early metal's d and 0.7 for a metal's p."}, "notes": ["Our DFT code projects the states on free atoms' orbitals, made orthogonal by Löwdin's method, and our own script averages over energy, so counts and shares are approximate.", "A shell's centre is the mean energy of the middle 80% of its filled states, over all its element's atoms, and its marks are the means around their 10% and 90% points. Its count includes its share of the bonds, so a formally empty shell has one too.", "Energies are from the Fermi level, and states are counted down to −12 eV, or −17 for In 5s, In 5p and Si 3p. A shell may have gaps between its marks, so its centre is a mean and needn't be a level. Weight in a distant band can pull a mark far out, and the centre too.", "Densities of states are of both spins, and are converged to about 5%, except beside narrow peaks and in dips. Those at the Fermi level are averaged over about 0.1 eV, so beside a steep edge they take in its tail.", "The rest of the states lies in shells that aren't named, such as most elements' outer s, or in no orbital, as between the atoms. Most metals' empty p shells aren't projected on, so their neighbours' counts and shares take in part of that weight.", "These states are calculated without spin–orbit coupling, which would split In 5p and Ir 5d."], "structure": {"cell": {"a": 4.398, "c": 8.602}, "sites": [["Mg", "2g", 0, 0, 0.3342], ["Mg", "2h", "1/3", "2/3", 0.1736], ["Ir", "1a", 0, 0, 0], ["Ir", "1d", "1/3", "2/3", 0.5], ["In", "1e", "2/3", "1/3", 0], ["Si", "1f", "2/3", "1/3", 0.5]], "relaxed_in": "r²SCAN", "starting_structure": "a calculated one from the Open Quantum Materials Database"}, "values": {"filled_shells": {"Ir 5d": {"electrons_per_atom": 8.5, "centre_eV": -2.58, "lower_mark_eV": -4.2, "upper_mark_eV": -1.2}, "In 5s": {"electrons_per_atom": 1.4, "centre_eV": -6.25, "lower_mark_eV": -8.3, "upper_mark_eV": -2.3}, "In 5p": {"electrons_per_atom": 2.8, "centre_eV": -3.15, "lower_mark_eV": -5.8, "upper_mark_eV": -0.3}, "Si 3p": {"electrons_per_atom": 3.4, "centre_eV": -3.44, "lower_mark_eV": -5.7, "upper_mark_eV": -0.6}}, "states_at_the_fermi_level_per_eV_per_atom": 0.59, "mean_states_per_eV_per_atom_in_ranges_from_the_fermi_level": {"−1.5 to 0 eV": 0.47, "−0.3 to 0 eV": 0.54, "0 to 0.3 eV": 0.43, "0 to 1.5 eV": 0.23}, "shares_at_the_fermi_level_percent": {"Ir 5d": 27, "In 5p": 21, "Si 3p": 16, "In 5s": 1, "the rest": 35}, "states_at_the_fermi_level_per_eV_per_atom_of_its_element": {"Ir 5d": 0.65, "In 5s": 0.069, "In 5p": 0.98, "Si 3p": 0.75}}, "ground_state": {"method": "r²SCAN", "program": "our DFT code", "energy_above_hull_meV_per_atom": 98, "magnetic_order": "none"}, "notes_on_the_results": {"notes": ["Within 1.5 eV of the Fermi level the density of states, per eV and atom and averaged over about 0.1 eV, is highest (0.59) at the Fermi level. Within 1.5 eV of the Fermi level it is lowest (0.15) at +0.70 eV."]}, "run_times": {"this_property": ["Our DFT code, r²SCAN single point with density of states (8 atoms, 324 k-points, 2,312-point k-mesh for the density of states): 40 s on 4 vCPUs (AMD EPYC)."]}}